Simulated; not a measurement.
{"kind": "a ferroelectric domain wall's energy and its barrier to moving", "material": "BN", "phase": "wurtzite (P6₃mc), whose non-polar parent has flat hexagonal layers. That phase is assumed, and needn't be the stable one, nor switch in practice", "condition": "a bulk crystal strained across its polar axis, by −2% in both directions, with c relaxed, as in a film", "wall": "180° wall on (31-40), an IDB* with a kink every 3½ cells, whose step moves those kinks", "method": "Plane-wave PAW DFT at 0 K, with no applied field and no zero-point energy, in our DFT code, whose builds are named with the runs below. The main method is r²SCAN+rVV10, on whose forces the structures were relaxed. The periodic cell has 140 sites and two walls, and is 21 Å long. Its first two vectors are the single domain's, and its third was free, under that domain's own stress, so that the energies are enthalpies. The two domains were joined at a plane and relaxed, from 3 starts. The learned potential PET-MAD then relaxed 15 shaken or shifted copies of one wall, and found no other low form that passed our tests. The step is a climbing elastic band of 7 images, on which one wall moves by 0.60 Å to its next like place, everywhere at once. PET-MAD relaxed 4 starting paths, and DFT 2 of them, with steps that the potential proposed. All that was done again in r²SCAN and PBEsol, each from its own relaxed crystal. The values in LDA and HSE06 are single points on the main method's structures, stretched to each one's own lattice, which tend to agree better than separate relaxations would. Our DFT code's energies are on a 5×2×1 k-mesh through Γ, where the relaxations had it shifted, at a cutoff of 540 eV (510 in HSE06). Its search for lower electronic states was on for each of those points, which were closed shells, without spin. A real wall moves far more easily, by small nuclei and with the help of heat.", "numerical_checks": "In a few early wurtzites and PbTiO₃, VASP's wall energies and barriers on the same structures lay within 3% of these. In 19 walls a search three times as wide changed no energy by over 0.1%, and lowered no barrier by over 3.4 mJ/m² (7%). In short cells of 17 wurtzites and PbTiO₃ the RPA's wall energies lay 3 to 14% over r²SCAN's, and its barriers within 9%. In AgI, CuI and CuBr its energies were 25 to 290% higher, and its barriers up to 41%. In nine fluorites its energies lay within 3%, but for the Pbca wall's, which were about 10 mJ/m² (35 to 71%) lower, and its barriers were up to 54% higher. In longer cells GaN's values moved by under 1%, and the energy and barrier of PbTiO₃'s 90° wall by 1.5 and 11%.", "series": ["The 180° wall on (31-40), an IDB* with a kink every 3½ cells, whose step moves those kinks, in bulk BN that is strained across its polar axis, changing the biaxial strain"], "lab_check": "No measured barrier or binding energy was found, nor any directly measured wall energy, so those are unchecked. The main method met five of six marks on walls' structure and gap, which were set beforehand. At GaN's (10-10) wall one domain's Ga layers lie 7.5 pm along c from the other's N layers, against a measured 8 ± 1 (7% less), and the wall expands by 4.7 pm, against 0 ± 4, which is the miss (1.7% of the planes' spacing; Labat et al., doi:10.1021/acsnano.5b03857). That plane is lower than (11-20), as is seen. The gap there is unchanged within 0.4%, where luminescence suggests a fall of 0.55% (arXiv:1607.04036). That met its mark only barely, so small changes of a gap shouldn't be trusted. In GaN with 31% Sc, the steps between facing columns are 2% larger for the metals, and 15% smaller for N, than those imaged in a film that its authors modelled at that share (arXiv:2312.08645).", "wall_energy_mJ_per_m2": {"r²SCAN+rVV10": 1003.0, "r²SCAN": 974.7, "PBEsol": 996.6, "LDA": 1054.5, "HSE06": 1000.0}, "barrier_to_one_step_mJ_per_m2": {"r²SCAN+rVV10": 485.6, "r²SCAN": 484.3, "PBEsol": 478.7, "LDA": 506.2, "HSE06": 511.6}, "agreement": "The methods agree on the sign of the wall's energy, and span 8% of the largest value. The methods agree on the sign of the barrier, and span 6% of the largest value.", "frame": "The wall lies in the xy plane, with the domain A above it and B below, and a step moves it upwards, so that B grows. From the non-polar parent, A's cations are shifted against its anions towards +x, and B's towards −x, and at a 90° wall both towards +z as well. A row is a line of atoms along x.", "in_r²SCAN+rVV10": {"single_domain": {"lattice_Å": {"a": 2.491, "c": 4.214}, "tensile_stress_GPa": {"a": -24.4, "c": 0.0}, "change_of_polarisation_as_the_wall_passes_by_Berry_phases_µC_per_cm2": 440.2}, "expansion_across_the_wall_pm": 2, "offset_of_A's_cation_lattice_from_B's_along_x_and_y_pm": [68, 0], "rows_across_the_wall": {"columns": "element, height above the wall (Å), shift along x (Å) from the middle of its three anions in the basal plane and the two along c", "rows": ["B -4.9 -0.531", "B -4.7 -0.531", "B -4.3 -0.531", "B -4.1 -0.530", "B -3.7 -0.532", "B -3.5 -0.529", "B -3.1 -0.534", "B -2.9 -0.531", "B -2.5 -0.533", "B -2.3 -0.536", "B -1.9 -0.538", "B -1.7 -0.540", "B -1.3 -0.458", "B -1.1 -0.542", "B -0.7 -0.459", "B -0.5 -0.462", "B -0.1 -0.463", "B 0.1 0.463", "B 0.5 0.462", "B 0.7 0.459", "B 1.1 0.542", "B 1.3 0.458", "B 1.7 0.540", "B 1.9 0.538", "B 2.3 0.536", "B 2.5 0.533", "B 2.9 0.531", "B 3.1 0.534", "B 3.5 0.529", "B 3.7 0.532", "B 4.1 0.530", "B 4.3 0.531", "B 4.7 0.531", "B 4.9 0.531", "B 5.3 0.531"]}, "bonds_and_charges": {"about": "An ion's neighbours are the counter-ions within 1.27 times the mean of its three shortest bonds.", "in_a_domain": {"B": {"ions_by_number_of_neighbours": {"4": 2}, "shortest_mean_longest_bond_Å": [1.533, 1.544, 1.576], "least_and_most_Bader_charge": [2.28, 2.28]}, "N": {"least_and_most_Bader_charge": [-2.28, -2.28]}}, "within_2.9_Å_of_the_wall": {"B": {"ions_by_number_of_neighbours": {"4": 20}, "shortest_mean_longest_bond_Å": [1.5, 1.537, 1.577], "least_and_most_Bader_charge": [2.27, 2.29]}, "N": {"least_and_most_Bader_charge": [-2.3, -2.27]}}, "the_same_at_the_top_of_the_step": {"B": {"ions_by_number_of_neighbours": {"3": 1, "4": 19}, "shortest_mean_longest_bond_Å": [1.466, 1.534, 1.608], "least_and_most_Bader_charge": [2.27, 2.3]}, "N": {"least_and_most_Bader_charge": [-2.33, -2.24]}}}, "step": {"wall's_area_in_the_cell_Å2": 37.8, "images'_energies_meV": [0, 332, 927, 1147, 852, 1147, 934, 339, 0], "share_of_the_step's_dipole_by_formal_charges": [0.0, 0.09, 0.21, 0.32, 0.5, 0.68, 0.78, 0.9, 1.0], "furthest_move": "B, by 0.68 Å", "order": "The cell's 2 moving rows go one after another.", "field_that_would_tilt_every_image_below_the_start_to_first_order_MV_per_cm": 69.0}}, "in_r²SCAN": {"lattice_Å": {"a": 2.493, "c": 4.217}, "tensile_stress_GPa": {"a": -24.2, "c": 0.0}, "change_of_polarisation_as_the_wall_passes_by_Berry_phases_µC_per_cm2": 439.2}, "in_PBEsol": {"lattice_Å": {"a": 2.49, "c": 4.213}, "tensile_stress_GPa": {"a": -23.7, "c": 0.0}, "change_of_polarisation_as_the_wall_passes_by_Berry_phases_µC_per_cm2": 441.7}, "band_edges": {"about": "On the k-mesh, with the potentials lined up in the middles of the domains.", "r²SCAN+rVV10": {"gap_of_a_single_domain_eV": 5.611, "gap_of_the_cell_with_walls_eV": 5.567, "shifts_of_its_valence_and_conduction_edges_eV": [-0.01, -0.06]}, "HSE06": {"gap_of_a_single_domain_eV": 6.442, "gap_of_the_cell_with_walls_eV": 6.404, "shifts_of_its_valence_and_conduction_edges_eV": [-0.01, -0.05]}}, "structure_in_r²SCAN+rVV10": {"about": "The atoms within 5.5 Å of the plane where the domains were joined, in Å.", "cell": [[4.214, 0.0, 0.0], [0.0, 8.981, 0.0], [0.0, 5.183, 20.984]], "atoms": ["B 1.765 -0.074 -5.495", "N 0.189 -0.075 -5.496", "B -0.342 5.107 -5.296", "N 2.296 5.108 -5.296", "B 1.765 6.489 -4.897", "N 0.189 6.488 -4.897", "B -0.342 2.689 -4.698", "N 2.296 2.689 -4.697", "B 1.765 4.071 -4.299", "N 0.189 4.070 -4.299", "B -0.341 0.271 -4.098", "N 2.296 0.271 -4.097", "B 1.765 1.654 -3.702", "N 0.189 1.654 -3.702", "B -0.341 6.834 -3.500", "N 2.296 6.834 -3.500", "B 1.764 -0.766 -3.104", "N 0.188 -0.766 -3.103", "B -0.341 4.416 -2.903", "N 2.296 4.415 -2.903", "B 1.765 5.796 -2.505", "N 0.188 5.796 -2.504", "B -0.342 1.998 -2.300", "N 2.302 2.000 -2.301", "B 1.764 3.376 -1.902", "N 0.195 3.374 -1.904", "B -0.345 -0.418 -1.695", "N 2.307 -0.419 -1.701", "B 1.765 0.953 -1.346", "N 0.195 0.953 -1.342", "B -0.345 6.148 -1.097", "N 2.307 6.147 -1.102", "B 1.766 7.516 -0.745", "N 0.196 7.517 -0.741", "B -0.344 3.758 -0.532", "N 2.306 3.753 -0.534", "B 1.764 5.096 -0.143", "N 0.200 5.101 -0.141", "B 0.338 1.319 0.143", "N 1.901 1.314 0.141", "B 2.445 2.657 0.532", "N -0.205 2.662 0.534", "B 0.335 7.881 0.745", "N 1.906 7.880 0.741", "B 2.447 0.267 1.097", "N -0.205 0.268 1.101", "B 0.337 5.462 1.345", "N 1.907 5.462 1.342", "B 2.446 6.833 1.695", "N -0.205 6.834 1.701", "B 0.338 3.039 1.902", "N 1.907 3.041 1.903", "B 2.443 4.418 2.299", "N -0.201 4.415 2.301", "B 0.337 0.619 2.505", "N 1.913 0.619 2.504", "B 2.442 1.999 2.903", "N -0.194 2.000 2.903", "B 0.337 7.181 3.104", "N 1.913 7.181 3.103", "B 2.442 8.563 3.500", "N -0.194 8.562 3.500", "B 0.337 4.761 3.701", "N 1.912 4.761 3.701", "B 2.442 6.145 4.098", "N -0.195 6.144 4.098", "B 0.336 2.344 4.299", "N 1.912 2.345 4.299", "B 2.443 3.726 4.698", "N -0.195 3.726 4.697", "B 0.337 8.908 4.897", "N 1.913 8.908 4.898", "B 2.444 1.308 5.296", "N -0.194 1.308 5.296", "B 0.337 6.489 5.495", "N 1.912 6.490 5.495"]}, "run_times": ["r²SCAN+rVV10 relaxation of the unit cell in our DFT code, with starts or steps proposed by the learned potential PET-MAD, and its Berry phases, 2 runs (4 atoms): 26 to 35 s each on 8 vCPUs (AMD EPYC).", "r²SCAN+rVV10 relaxations and elastic bands of a clean wall in our DFT code, with starts or steps proposed by the learned potential PET-MAD (140 atoms): 2,893 s on 16 vCPUs (Intel Xeon).", "r²SCAN+rVV10 single points in our DFT code, with a search for lower electronic states (140 atoms): 122 s on 16 vCPUs (Intel Xeon).", "LDA relaxation of the unit cell in our DFT code, with starts or steps proposed by the learned potential PET-MAD, and its Berry phases, 2 runs (4 atoms): 17 to 23 s each on 8 vCPUs (AMD EPYC).", "LDA single points in our DFT code, with a search for lower electronic states (140 atoms): 47 s on 16 vCPUs (Intel Xeon).", "HSE06 relaxation of the unit cell in our DFT code, with starts or steps proposed by the learned potential PET-MAD, 2 runs (4 atoms): 23 s each on 8 vCPUs (AMD EPYC).", "HSE06 single points in our DFT code, with a search for lower electronic states (140 atoms): 29 s on one H200.", "r²SCAN relaxation of the unit cell in our DFT code, with starts or steps proposed by the learned potential PET-MAD, and its Berry phases, 2 runs (4 atoms): 27 to 36 s each on 8 vCPUs (AMD EPYC).", "r²SCAN relaxations and elastic bands of a clean wall in our DFT code, with starts or steps proposed by the learned potential PET-MAD (140 atoms): 1,208 s on 16 vCPUs (AMD EPYC).", "r²SCAN single points in our DFT code, with a search for lower electronic states (140 atoms): 48 s on 16 vCPUs (AMD EPYC).", "PBEsol relaxation of the unit cell in our DFT code, with starts or steps proposed by the learned potential PET-MAD, and its Berry phases, 2 runs (4 atoms): 21 to 28 s each on 8 vCPUs (AMD EPYC).", "PBEsol relaxations and elastic bands of a clean wall in our DFT code, with starts or steps proposed by the learned potential PET-MAD (140 atoms): 889 s on 16 vCPUs (AMD EPYC).", "PBEsol single points in our DFT code, with a search for lower electronic states (140 atoms): 30 s on 16 vCPUs (AMD EPYC)."]}